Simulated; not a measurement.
{"formula": "ScNbO4", "space_group": "P2/c", "property": "Seebeck coefficient against doping and temperature", "of": {"carriers": "electrons"}, "method": {"name": "Boltzmann equation at a constant relaxation time, on r²SCAN's bands with spin–orbit coupling", "program": "The DFT code and BoltzTraP2 26.3.1", "known_error": "In our only tests with gaps over 1 eV in r²SCAN, on three oxides and TiCoSb, whose gaps reach 2.2 eV, it fell short of all 14 measured coefficients, typically by a third."}, "notes": ["BoltzTraP2 interpolated the bands from 331 k-points that symmetry leaves distinct, and misses further points near the edges by about 1 meV.", "Each mass is that of one parabolic band with as many electrons and the same conductivity or Seebeck coefficient.", "The values without an axis are for grains of all orientations side by side. In so low a symmetry the axes are the conductivity's principal ones, which are found anew at each doping and temperature.", "While one sign of carrier conducts, the coefficient depends on how the relaxation time changes with energy, and not on its length. The second set of values has scattering in proportion to the density of states, which in doped crystals missed measurements by more, nearly always falling short, and sometimes had the wrong sign.", "Doping only moves the Fermi level in the static crystal's bands, which is crude at 10²¹ per cm³. Phonon drag and polarons are left out, and whether the crystal can be so doped or so heated isn't calculated.", "The remaining notes are on the crystal's structure and ground state.", "In a wide-gap oxide of Ti, V, Nb, Ta, Mo or W, the gap in r²SCAN is typically 0 to 15% below the measured edge of absorption, by our tests."], "caution": "Some of these results are doubtful; see the notes after them.", "values": {"net_doping_per_cm3": [1e+18, 1e+19, 1e+20, 1e+21], "seebeck_coefficient_microvolt_per_K": {"300 K": [-622, -426, -247, -140], "600 K": [-783, -585, -390, -213], "900 K": [-839, -641, -443, -250]}, "seebeck_coefficient_with_scattering_by_density_of_states_microvolt_per_K": {"300 K": [-518, -322, -139, -23], "600 K": [-650, -452, -258, -94], "900 K": [-733, -535, -338, -155]}, "seebeck_coefficient_by_axis_microvolt_per_K": {"best conducting": {"300 K": [-612, -416, -235, -135], "600 K": [-780, -583, -390, -228], "900 K": [-854, -656, -458, -264]}, "second": {"300 K": [-616, -420, -239, -156], "600 K": [-798, -600, -402, -206], "900 K": [-830, -632, -434, -240]}, "third": {"300 K": [-646, -450, -274, -127], "600 K": [-769, -571, -376, -201], "900 K": [-830, -631, -434, -242]}}, "conductivity_over_relaxation_time_1e18_per_ohm_m_s": {"300 K": [0.012, 0.12, 1.2, 9.8], "600 K": [0.0088, 0.088, 0.87, 7.9], "900 K": [0.0066, 0.066, 0.65, 6.1]}, "conductivity_over_relaxation_time_by_axis_1e18_per_ohm_m_s": {"best conducting": {"300 K": [0.015, 0.15, 1.4, 11], "600 K": [0.01, 0.1, 0.99, 9.2], "900 K": [0.0079, 0.079, 0.78, 7.5]}, "second": {"300 K": [0.011, 0.11, 1.1, 9.6], "600 K": [0.0088, 0.087, 0.87, 7.9], "900 K": [0.0065, 0.065, 0.65, 6.0]}, "third": {"300 K": [0.0096, 0.096, 0.94, 8.6], "600 K": [0.0076, 0.076, 0.74, 6.5], "900 K": [0.0054, 0.054, 0.53, 4.9]}}, "fermi_level_above_the_conduction_band_bottom_eV": {"300 K": [-0.11, -0.05, 0.01, 0.11], "600 K": [-0.32, -0.2, -0.08, 0.06], "900 K": [-0.55, -0.38, -0.19, -0.01]}, "conductivity_mass_in_electron_masses": {"300 K": [2.3, 2.3, 2.4, 2.9], "600 K": [3.2, 3.2, 3.3, 3.6], "900 K": [4.3, 4.3, 4.3, 4.6]}, "seebeck_mass_in_electron_masses": {"300 K": [2.7, 2.7, 3.1, 5.5], "600 K": [4.7, 4.7, 4.8, 5.4], "900 K": [4.9, 4.9, 4.9, 4.9]}, "highest_power_factor_over_relaxation_time_1e10_W_per_m_K2_s": {"300 K": 19, "600 K": 36, "900 K": 38}, "doping_at_that_power_factor_per_cm3": {"300 K": 1e+21, "600 K": 1e+21, "900 K": 1e+21}, "seebeck_coefficient_at_that_power_factor_microvolt_per_K": {"300 K": -140, "600 K": -213, "900 K": -250}, "gap_of_these_bands_eV": 3.99}, "structure": {"cell": {"a": 4.822, "b": 5.688, "c": 5.092, "beta": 91.07}, "sites": [["Sc", "2e", 0, 0.1824, 0.25], ["Nb", "2f", 0.5, 0.6839, 0.25], ["O", "4g", 0.2361, 0.1144, 0.5927], ["O", "4g", 0.2815, 0.3938, 0.0622]], "relaxed_in": "r²SCAN", "starting_structure": "a calculated one from the Materials Project"}, "ground_state": {"method": "r²SCAN", "program": "dft", "energy_above_hull_meV_per_atom": 0, "magnetic_order": "none"}, "notes_on_the_results": {"notes": ["The bands have a gap of 3.99 eV, against a gap of 3.99 eV without spin–orbit coupling.", "Within 0.3 eV of their bottom, the conduction bands have minima at Γ (one valley), at a point near k = (0.4, 0, 0.44) (2 valleys, 0.08 eV higher), at Γ (one valley, 0.13 eV higher) and at a point near k = (0.49, 0.5, −0.28) (2 valleys, 0.17 eV higher). Here k is in the reciprocal axes of the conventional cell. Valleys with a barrier of under 15 meV between them count as one.", "The highest power factor is sought among the dopings of 10¹⁷ to 10²¹ per cm³ that give the coefficient the carriers' own sign, and leave the Fermi level within 0.5 eV of the gap. At 300, 600 and 900 K it is still rising at one of those limits."]}, "run_times": {"this_property": ["r²SCAN+SOC single point with band energies, 3 runs (12 atoms, 72 k-points): from 20 s (bands at 19 k-points) to 55 s (bands at 259 k-points) on 16 vCPUs (AMD EPYC), summing to 99 s.", "BoltzTraP2, band interpolation and Boltzmann transport (12 atoms, 14 bands, 331 irreducible k-points): 9 s on 4 vCPUs (Intel Xeon).", "BoltzTraP2, band interpolation and search for valleys (12 atoms, 14 bands, 331 irreducible k-points): 4 s on 4 vCPUs (Intel Xeon).", "Together these used 27 vCPU-minutes."]}}